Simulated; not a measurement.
{"fragment": "CHCHCCHCH", "formula": "C5H4", "face": "Ir(100)", "about": "Part of a network of reactions for the thermal atomic layer deposition of Ir on itself. The slab was cut from the crystal at rev-vdW-DF2's lattice (a = 3.859 Å), and is 7.7 Å thick, with its lowest 60% of atoms held. In rev-vdW-DF2 its surface energy is 22% above that of the lowest face that was tried, (111). In rev-vdW-DF2's tests of this slab with Cl, CO and an adatom, a finer k-mesh than the energies' moved an energy of adsorption by up to 0.009 eV (0.5%), a wider cell (where the site was the same) by 0.02 eV (0.9%), and more held layers by 0.06 eV (3.3%), where the percentages are of those energies' mean size. This face is as it was cut. A real clean Ir(100) takes on a denser, nearly hexagonal top layer, which many adsorbates undo, and which wasn't calculated.", "method": "Plane-wave PAW DFT. rev-vdW-DF2 made the structures and vibrations, from starts that learned potentials proposed, and r²SCAN+rVV10, optB88-vdW and RPBE are single points on those structures. optB88-vdW is close kin to rev-vdW-DF2, so their agreement shows little, and RPBE has no dispersion, so it binds large fragments too weakly. A star marks what is adsorbed. Each fragment is alone in its cell on a clean face, where a film that grows is crowded and rough. Energies are electronic, with no zero-point energy unless they say so. The slab is Ir80, with its lowest 48 atoms held, in a cell of 1.19 nm² by 25 Å, with a dipole correction. Its k-mesh is 2×2 shifted for structures and 3×3 shifted for energies, which are extrapolated from a Gaussian smearing of 0.2 eV. Each energy had a search for lower electronic states. rev-vdW-DF2's also tested for a magnet, and the other methods have spin only where it found one. Free molecules and solids were relaxed in rev-vdW-DF2 too, in cells and meshes of their own, and each method has one cutoff for them and the slab. Atoms count as bonded within 1.22 times the sum of their covalent radii plus 0.1 Å, and hollows of different stacking aren't told apart. Wavenumbers are with the slab held still, so by the reduced mass the stretch of a bond to one of its atoms is too low, by up to about half where that atom is much the lighter.", "search": "The learned potential PET-MAD relaxed 112 starts, which were made by docking it at random sites. It then tried 96 changes to the lowest. Another learned potential relaxed 144 more starts. DFT relaxed 2 of the proposed structures.", "known_errors": ["Against 9 binding energies of H, O and small molecules on Ru, Rh and Ir, derived from measurements, the mean absolute error was 0.33 eV (29% of the mean size) in rev-vdW-DF2, 0.49 (43%) in r²SCAN+rVV10, 0.33 (29%) in optB88-vdW and 0.29 (25%) in RPBE. In rev-vdW-DF2, all of them were too strong. RPBE's error is mostly that of NH₃ and two alkanes, which it binds too weakly or not at all. In rev-vdW-DF2, 7 differences between them of over 0.2 eV (0.61 on average) were 25% off, and 100% had the right sign. So rev-vdW-DF2 missed our pass mark (0.2 eV and 25%, with differences under 50% off and 85% right in sign). Trends between faces are barely tested. No measured case had a halogen, a precursor or a large ligand, or was on Mo or a compound.", "A random 75 early fragments were searched again, about three times as hard and from another seed. In rev-vdW-DF2 that found a state over 0.1 eV lower (3% of a mean formation energy) in 6 of them, by at most 0.8 eV. The larger ones among them had had about 50 to 65 starts on PET-MAD, where later ones have 112."], "first_starts_that_became_something_else_on_PET-MAD": {"CHCHCCHC* + H*": 13, "CHCHCCCH* + H*": 7, "cyclo[C(CHCH)CHCH]*": 4, "cyclo[CCH(CH)CHCH]*": 3, "others": 4}, "formation_energy_eV": {"reaction": "5 CH4(g) → CHCHCCHCH* + 8 H2(g)", "rev-vdW-DF2": 3.0, "r²SCAN+rVV10": 3.28, "optB88-vdW": 3.17, "RPBE": 4.92, "range": "1.92 eV, 53% of their mean size (0.28 eV without RPBE)", "signs": "agree"}, "in_rev-vdW-DF2": {"bonded": "C to 2 Ir (×3); C to 1 Ir", "bonds_to_the_slab_Å": {"C1–Ir(s)": [2.05, 2.13], "C5–Ir(s)": [2.04, 2.11], "C6–Ir(s)": [2.5], "C8–Ir(s)": [2.05, 2.13]}, "own_bonds_Å": {"C1–H2": 1.1, "C1–C3": 1.44, "C3–H4": 1.1, "C3–C5": 1.45, "C5–C6": 1.45, "C6–H7": 1.1, "C6–C8": 1.44, "C8–H9": 1.1}, "bader_charge_e": -0.58, "bader_charges_e": {"C1": -0.24, "H2": 0.06, "C3": -0.06, "H4": 0.06, "C5": -0.23, "C6": -0.06, "H7": 0.06, "C8": -0.24, "H9": 0.06}, "work_function_eV": {"clean": 5.81, "with_it": 5.04}, "d_band_centre_of_the_bonded_atoms_when_clean_eV": -2.02, "largest_move_of_a_slab_atom_Å": 0.14, "wavenumbers_cm-1": "156 235 257 373 380 421 502 517 553 575 647 763 769 855 887 990 1032 1145 1173 1181 1195 1337 1364 2999 3001 3020 3022", "poses_and_their_eV_above_it_on_the_structures_mesh": [["C to 2 Ir (×3); C to 1 Ir", 0.0], ["C to 2 Ir (×3); C to 1 Ir (×2)", 0.56]], "structure_Å": "C1 0.00 0.00 1.62; H2 -0.06 -0.80 2.37; C3 -0.53 1.28 2.01; H4 -1.24 1.31 2.85; C5 0.01 2.53 1.53; C6 -0.53 3.78 2.01; H7 -1.24 3.75 2.85; C8 0.00 5.06 1.62; H9 -0.06 5.86 2.37; Ir(s) 1.33 -0.20 0.08; Ir(s) -1.44 -0.23 0.07; Ir(s) 1.40 2.53 0.04; Ir(s) -1.53 2.53 0.08; Ir(s) 1.33 5.26 0.08; Ir(s) -1.44 5.29 0.07"}, "run_times": ["a search for a fragment's poses with the learned potential PET-MAD (89 atoms): 653 s on 16 vCPUs (AMD EPYC).", "relaxations with a learned potential, and not DFT (89 atoms): 31 s on one shared H100.", "rev-vdW-DF2 relaxation of a slab, 3 runs (80 to 89 atoms): 58 to 178 s each on 16 vCPUs (Intel Xeon).", "rev-vdW-DF2 single point on a slab, with a search for lower electronic states, 3 runs (80 to 89 atoms): 29 to 1,120 s each on 16 vCPUs (AMD EPYC, Intel Xeon).", "r²SCAN+rVV10 single point on a slab, with a search for lower electronic states, 2 runs (80 to 89 atoms): 193 to 323 s each on 16 vCPUs (AMD EPYC, Intel Xeon).", "optB88-vdW single point on a slab, with a search for lower electronic states, 2 runs (80 to 89 atoms): 49 to 150 s each on 16 vCPUs (AMD EPYC, Intel Xeon).", "RPBE single point on a slab, with a search for lower electronic states, 2 runs (80 to 89 atoms): 56 to 109 s each on 16 vCPUs (AMD EPYC, Intel Xeon).", "rev-vdW-DF2 force constants of an adsorbate by finite differences in the DFT code, 2 runs (89 atoms): 729 to 799 s each on 16 vCPUs (AMD EPYC, Intel Xeon)."]}